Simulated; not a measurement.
{"material": "amorphous La₄₇Ga₂₉W₁₄Si₁₀ oxide", "family": "optical oxide films and glasses", "design": {"base": "La", "second": "Ga", "second_percent": 29, "third": "W", "third_percent": 14, "fourth": "Si", "fourth_percent": 10}, "nominal_atomic_percent": {"Ga": 10.51, "La": 17.03, "O": 63.77, "Si": 3.62, "W": 5.07}, "method": "The learned potential PET-MAD-S 1.6 cooled 6 melts of about 100 atoms (starting temperature 3200 to 3700 K) at 70 to 82 K/ps, with its pressure corrected to DFT's, to 45% of their starting temperature, and then to 300 K in a few ps. r²SCAN+rVV10 then relaxed each glass's atoms and volume at 0 K. Springs kept the hot anions from pairing. So fast a quench leaves more disorder than a real glass has, and the composition may really crystallise or unmix. VASP then calculated the cells in r²SCAN+rVV10 at one k-point, without spin. A cell counts as relaxed if no force is over 0.15 eV/Å. A learned potential proposes how the ions follow a strain or a field, and directions in which it slides are pinned. That can leave one cell's modulus a fifth too high. The moduli are Voigt's averages, an upper bound. Neighbours are counted within 1.32 times the cation's usual distance to its three nearest anions, and their means are over the cations. The mean bond length averages each kind of bond's median. The formation energy is from the elements' crystals and molecules, whose runs had their own cutoff and k-meshes, with no correction. The electrons' responses are plain r²SCAN's. The spectrum is of independent electrons on a finer mesh, with the empty bands raised by HSE06's shift. Tauc's line is fitted where α is 30,000 to 200,000 per cm, and no gap is given where it ends well below the cells' lowest transitions. The index is at 633 nm, from ε∞ in a finite field, with that spectrum's dispersion.", "check_against_measurements": {"summary": "Against measurements on dense films and bulk glasses of oxides and oxynitrides, this method's mean error, and its root-mean-square error in a change, were: density 1% low and 5% (45 cases); Young's modulus 18% low and 21% (29 cases); index 1% high and 3% (34 cases); dielectric constant κ 3% low and 37% (76 cases); Tauc gap 13% low and 23% (31 cases, and 1 with no value). Over amorphous materials of all sorts, they were 1% high and 2% for 50 bond lengths, and 1% high and 13% for 53 coordination numbers. No formation energy or thermal conductivity was compared.", "properties": {"density": {"bar": "met", "least_change_taken_as_resolved": "12%"}, "Young's modulus": {"bar": "missed, with an error in a change of 21% (23% among films), against a bar of 11% and 64% for predicting no change", "least_change_taken_as_resolved": "26%"}, "refractive index": {"bar": "missed, with an error in a change of 4.1% among films, against a bar of 3.5% and 19% for predicting no change", "least_change_taken_as_resolved": "7%"}, "dielectric constant κ": {"bar": "missed, with an error in a change of 37% (45% among films), against a bar of 15% and 90% for predicting no change", "least_change_taken_as_resolved": "57%"}, "Tauc gap": {"bar": "missed, with an error in a change of 23%, against a bar of 9% and 39% for predicting no change", "least_change_taken_as_resolved": "26%"}, "mean bond length": {"bar": "missed, with an error in a change of 2.7% among films, against a bar of 2% and 22% for predicting no change", "least_change_taken_as_resolved": "4%"}, "mean coordination number": {"bar": "missed, with an error in a change of 13% (15% among films), against a bar of 10% and 69% for predicting no change", "least_change_taken_as_resolved": "17%"}}}, "known_limit": "In the comparison with measurements, five of nine films with much La or Zr had a calculated κ of 1.6 to 1.8 times the measured one, though two of LaLuO₃ had a third too little. So a rise in κ that comes from adding either may not be real.", "density_g_per_cm3": {"mean": 5.848, "standard_error": 0.051, "cells": 6}, "youngs_modulus_gpa": {"mean": 75.422, "standard_error": 5.834, "cells": 6}, "refractive_index": {"mean": 1.968, "standard_error": 0.011, "cells": 4}, "static_dielectric_constant": {"mean": 17.589, "standard_error": 0.701, "cells": 4}, "tauc_gap_ev": {"mean": 4.422, "standard_error": 0.036, "cells": 4}, "mean_coordination": {"mean": 5.803, "standard_error": 0.076, "cells": 6}, "mean_bond_length_angstrom": {"mean": 2.226, "standard_error": 0.007, "cells": 6}, "formation_energy_ev_per_atom": {"mean": -2.985, "standard_error": 0.008, "cells": 6}, "reuss_lower_bound_on_youngs_modulus_gpa": 67.279, "neighbours": {"Ga": {"O": {"number": 4.219, "median_distance_angstrom": 1.87}}, "La": {"O": {"number": 7.324, "median_distance_angstrom": 2.503}}, "O": {"Ga": {"number": 0.705, "median_distance_angstrom": 1.87}, "La": {"number": 1.95, "median_distance_angstrom": 2.503}, "Si": {"number": 0.23, "median_distance_angstrom": 1.632}, "W": {"number": 0.418, "median_distance_angstrom": 1.863}}, "Si": {"O": {"number": 4.0, "median_distance_angstrom": 1.632}}, "W": {"O": {"number": 5.333, "median_distance_angstrom": 1.863}}}, "spectrum": {"note": "Near and below the gap it includes the defect states that so fast a quench leaves.", "photon_energy_ev": [3.4, 3.9, 4.4, 4.9, 5.4, 5.9, 6.4, 6.9, 7.4], "epsilon_2": [0.0, 0.0, 0.013, 0.243, 1.037, 1.781, 2.48, 2.99, 3.439]}, "notes_on_the_results": {"remarks": ["HSE06's highest filled and lowest empty levels at Γ, which may be a defect's, lie 4.72, 4.44, 4.18, 4.36 eV apart in the cells. It puts the six levels on each side of the gap 1.09 eV further apart, on average, than r²SCAN does.", "Tauc's line is fitted to the cells' mean r²SCAN spectrum of independent electrons, raised by that much, where α is 30,000 to 200,000 cm⁻¹. α first reaches 10,000 cm⁻¹ at 4.70 eV and 100,000 cm⁻¹ at 5.30 eV.", "The cells' own indices are 1.940, 1.967, 1.971, 1.994, and those cells' mean density is 5.901 g/cm³."]}, "run_times": ["melt and quench on the learned potential PET-MAD-S 1.6 (with VASP's single points, to correct its pressure), 6 runs (97 to 102 atoms): 5,119 to 8,809 s each on 4 vCPUs (AMD EPYC, Intel Xeon).", "r²SCAN+rVV10 relaxation in VASP, 6 runs (97 to 102 atoms): 1,528 to 4,637 s each on 16 vCPUs (AMD EPYC).", "r²SCAN response to a field in VASP, 4 runs (99 to 102 atoms): 4,231 to 8,732 s each on 16 vCPUs (AMD EPYC).", "r²SCAN+rVV10 force constants in VASP, 4 runs (99 to 102 atoms): 2,482 to 5,078 s each on 16 vCPUs (AMD EPYC, Intel Xeon).", "r²SCAN+rVV10 elastic constants in VASP, 6 runs (97 to 102 atoms): 3,405 to 9,690 s each on 16 vCPUs (AMD EPYC).", "HSE06 levels in VASP, 4 runs (99 to 102 atoms): 513 to 1,253 s each on 16 vCPUs (AMD EPYC).", "r²SCAN optical spectrum in VASP, 4 runs (99 to 102 atoms): 1,418 to 2,580 s each on 16 vCPUs (AMD EPYC)."]}